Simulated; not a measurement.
{"formula": "U2Ru3Be", "space_group": "R-3m", "property": "Bader charges", "method": {"name": "r²SCAN, with Bader's analysis of the density", "program": "our DFT code", "known_error": "In our tests on over 100 crystals, our DFT code's and VASP's mean charges of an element differed by 0.01 e in the median, and by about 0.3 e at most, in perchlorates, where our DFT code's match a calculation with all the electrons."}, "notes": ["A Bader charge is not an oxidation state: in a salt it's usually smaller, and in an alloy it also counts how the atoms share the space.", "Our own script averages the atoms' charges, and gives any maximum of the density on a bond between two like atoms of a non-metal or metalloid to those atoms.", "Electrons between the atoms, as in an electride, count as an atom's unless the density has a maximum there.", "The values leave out spin–orbit coupling.", "The remaining notes are on the crystal's structure and ground state.", "A partly filled 5f shell has several states in r²SCAN, and a calculation can end in one that is up to 0.1 eV per atom above the lowest, with another gap and another ranking of the magnetic orders. In our tests, r²SCAN's volumes for metals with moments on uranium ran from 4% too small to 7% too large.", "DFT can miss strong correlation in the 5f bands of uranium, so the real states at the Fermi level may be quite different.", "r²SCAN can give a metal moments that are too large, or that the real one lacks, and can choose the wrong order."], "caution": "The crystal's structure or ground state is in some doubt; see the notes after the results.", "values": {"mean_charges_e": {"U": 1.03, "Ru": -1.16, "Be": 1.4}, "mean_basin_volumes_Å3": {"U": 18.4, "Ru": 18.4, "Be": 2.8}}, "structure": {"cell": {"a": 5.531, "c": 10.744}, "sites": [["U", "6c", 0, 0, 0.3695], ["Ru", "9d", 0.5, 0, 0.5], ["Be", "3a", 0, 0, 0]], "relaxed_in": "r²SCAN", "starting_structure": "a calculated one from the Alexandria database"}, "ground_state": {"method": "r²SCAN", "program": "our DFT code", "energy_above_hull_meV_per_atom": 16, "magnetic_order": "ferromagnetic"}, "notes_on_the_results": {"notes": ["The remaining notes are on the crystal's structure and ground state.", "The ground state's moments on uranium are the spins alone, without the orbital moments that spin–orbit coupling brings. The real moments on uranium, and their order, may be quite different, and in many such metals they vanish."]}, "run_times": {"this_property": ["Our DFT code, r²SCAN single point with Bader charges (6 atoms, 12×12×12 k-mesh, spin-polarised): 27 s on 16 vCPUs (AMD EPYC)."]}}